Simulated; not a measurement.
{"formula": "BaCaCuO3", "space_group": "C2/m", "property": "altermagnetism and spin splitting", "method": {"name": "r²SCAN+U (U = 3 eV on Cu)", "program": "dft", "known_error": "Its classing of a given order agreed with a second analysis for all 137 antiferromagnets in our tests, so it is as sure as the calculated order and structure."}, "notes": ["The remaining notes are on the crystal's structure and ground state.", "In our tests on ten oxides and oxychlorides of divalent Cu, the gap in r²SCAN with a U missed measured ones by 0.4 eV on average, and was from 1.0 too narrow to 0.4 too wide.", "r²SCAN+U can choose the wrong magnetic order, or give one to a crystal that really has none."], "structure": {"cell": {"a": 13.048, "b": 3.909, "c": 7.135, "beta": 105.4}, "sites": [["Ba", "4i", 0.145, 0, 0.0773], ["Ca", "4i", 0.1488, 0, 0.5687], ["Cu", "4i", 0.4981, 0, 0.7131], ["O", "4i", 0.001, 0, 0.286], ["O", "4i", 0.3412, 0, 0.6483], ["O", "4i", 0.3474, 0, 0.2018]], "relaxed_in": "r²SCAN+U (U = 3 eV on Cu)", "starting_structure": "a calculated one from the Alexandria database"}, "values": {"is_altermagnet": false, "largest_spin_moment_within_a_sphere_μB": 0.53}, "ground_state": {"method": "r²SCAN+U", "program": "dft", "energy_above_hull_meV_per_atom": 41, "magnetic_order": "antiferromagnetic"}, "notes_on_the_results": {"notes": ["In the calculated order, spins are opposed in all of the Cu–Cu pairs at 3.05 Å and in all at 3.91 Å. The real crystal's pattern can be another.", "It isn't an altermagnet, since a translation takes one spin's atoms to the other's, which makes the two spins' bands the same at every k-point. None of the orders that were searched is one."]}}